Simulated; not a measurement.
{"formula": "Zn4SeS3", "space_group": "P-43m", "property": "large polarons", "method": {"name": "r²SCAN, by Fröhlich's model and Feynman's solution of it, from the band masses, the Born charges and the vibrations at Γ", "program": "dft", "known_error": "In our tests on six simple semiconductors and halides, the electrons' coupling lay within 20% of the value that follows from measurements in five (listed by Devreese, arXiv:cond-mat/0004497) and was half of it in CuCl (whose measured phonon we took from memory), and holes, edges of d or f bands and compounds of Pb, Bi or Po weren't tested."}, "notes": ["Spin–orbit coupling is left out. Where the edge is made of the p, d or f levels of Se, it can change a mass severalfold, and the other values change with the mass.", "Masses are in electron masses, at the polar phonons' energy from each band edge, and α is the Fröhlich coupling. The model leaves out short-range forces, which can trap a carrier whatever its α.", "The remaining notes are on the crystal's structure and ground state.", "The gap in r²SCAN is typically 20 to 30% too narrow, by our tests."], "values": {"electron_frohlich_coupling": 0.504, "electron_polaron_binding_meV": 20, "electron_polaron_mass_m_e": 0.2, "hole_frohlich_coupling": 1.0, "hole_polaron_binding_meV": 40, "hole_polaron_mass_m_e": 0.94, "mean_longitudinal_polar_phonon_meV": 39}, "structure": {"cell": {"a": 5.459}, "sites": [["Zn", "4e", 0.2563, 0.2563, 0.2563], ["Se", "1a", 0, 0, 0], ["S", "3c", 0, 0.5, 0.5]], "relaxed_in": "r²SCAN", "starting_structure": "an ordered model of a disordered alloy, made by putting other elements into a structure from the Materials Project or the Crystallography Open Database and relaxing it with the learned potential PET-OMat"}, "ground_state": {"method": "r²SCAN", "program": "dft", "energy_above_hull_meV_per_atom": 8, "magnetic_order": "none"}, "notes_on_the_results": {"notes": ["ε∞ is 5.66 and ε₀ is 8.79, and 1/ε∞ − 1/ε₀, as a mean over directions, is 0.0630. The longitudinal polar modes that screen most lie between 29 and 41 meV.", "Electrons, at Γ: the conductivity mass is 0.18, and α uses ⟨√m⟩² = 0.18. Summed over the polar modes, α is 0.50, and with a mean phonon of 39 meV the length √(ħ/2mω) is 22.9 Å. The polaron is bound by 20.0 meV, and its mass is 0.20.", "Holes, at Γ: the conductivity mass is 0.78, and α uses ⟨√m⟩² = 0.73, over 3 bands. Summed over the polar modes, α is 1.00, and with a mean phonon of 39 meV the length √(ħ/2mω) is 11.5 Å. The polaron is bound by 40.0 meV, and its mass is 0.94. By direction and band, the masses run from about 0.15 to 2.8 or more, so one mass stands for them only roughly."]}, "run_times": {"this_property": ["r²SCAN DFPT Γ-point phonons, permittivity and Born charges with their ground state (8 atoms, 5×5×5 k-mesh, 5×5×5 k-mesh for the density and further k-points of its own for the field's response): 19 s on 16 vCPUs (AMD EPYC).", "r²SCAN single point with band energies (8 atoms, 54 k-points, bands at 49 k-points): 13 s on 4 vCPUs (AMD EPYC).", "Together these used 5.9 vCPU-minutes."]}}